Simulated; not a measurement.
{"formula": "Ir2(SO4)3", "space_group": "R-3", "property": "band gap under pressure", "method": {"name": "r²SCAN, from cells of slightly less and more volume with the shape and atoms relaxed, at 0 K", "program": "dft", "known_error": "In our tests of r²SCAN on nine mostly stiff crystals without moments, the gap's dE/d ln V was on average 1.0 eV from the measured one and its dE/dP 7 meV per GPa, though a soft crystal's error per GPa can be many times that."}, "notes": ["The slopes leave out spin–orbit coupling, which can change them.", "The remaining notes are on the crystal's structure and ground state.", "In our tests on compounds of Rh, Ir, Pd, Pt or Au with oxygen or a halogen, the gap in r²SCAN was typically 30 to 50% narrower than HSE06's, which may itself be too wide.", "With spin–orbit coupling a gap in r²SCAN is usually too narrow, so it needn't be nearer the real one than the gap without."], "values": {"gap_slope_with_pressure_meV_per_GPa": 34.5, "gap_slope_with_log_volume_eV": -2.71, "least_direct_gap_slope_with_log_volume_eV": -2.91, "hydrostatic_bulk_modulus_GPa": 78.6}, "structure": {"cell": {"a": 8.169, "c": 22.211}, "sites": [["Ir", "6c", 0, 0, 0.1433], ["Ir", "6c", 0, 0, 0.3466], ["S", "18f", 0.0029, 0.2944, 0.7493], ["O", "18f", 0.0011, 0.2145, 0.8086], ["O", "18f", 0.0539, 0.2174, 0.0869], ["O", "18f", 0.097, 0.5281, 0.0671], ["O", "18f", 0.0939, 0.525, 0.3693]], "relaxed_in": "r²SCAN", "starting_structure": "a guess, made by putting other elements into another crystal's structure, and relaxing or resizing it with learned potentials"}, "ground_state": {"method": "r²SCAN", "program": "dft", "energy_above_hull_meV_per_atom": 0, "band_gap_eV": 2.44, "band_gap_with_spin_orbit_eV": 2.34, "magnetic_order": "none"}, "notes_on_the_results": {"notes": ["With 2% less and more volume (steps of 0.02 in ln V), and the shape and atoms relaxed, the pressure changes by +1.63 and −1.51 GPa, which is a bulk modulus of 78.6 GPa. Each 1% of volume changes a by 0.35% and c by 0.29%.", "The r²SCAN gap changes by +52 meV when squeezed and by −57 meV when stretched, so dE/d ln V is −2.71 eV and dE/dP is 34.5 meV per GPa.", "The least direct gap changes by +55 meV when squeezed and by −61 meV when stretched, so its dE/d ln V is −2.91 eV and its dE/dP is 37.0 meV per GPa."]}, "run_times": {"this_property": ["r²SCAN relaxation in a fixed cell, 5 runs (34 atoms, 98 k-points): from 10 s (4 steps) to 21 s (6 steps) on 16 vCPUs (AMD EPYC), summing to 81 s.", "r²SCAN single point with band energies, 3 runs (34 atoms, 25 k-points): from 9 s (bands at 17 k-points) to 11 s (bands at 33 k-points) on 16 vCPUs (AMD EPYC), summing to 31 s.", "Together these used 30 vCPU-minutes."]}}